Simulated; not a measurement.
{"formula": "Ba2SrAl2As4", "space_group": "C2/m", "property": "refractive index and optical absorption", "method": {"name": "r²SCAN+rVV10 by independent particles, moved to HSE06's gap, without excitons, local fields, phonons or spin–orbit coupling", "program": "dft", "known_error": "In our tests on 54 crystals with direct gaps over 1.2 eV, it missed the refractive index measured below the gap by 3% on average, while Abbe numbers were about a quarter too high, and absorption near the edge was often only half the measured."}, "notes": ["Coordinates of k are in the reciprocal axes of the conventional cell."], "caution": "Some of these results are doubtful; see the notes after them.", "structure": {"cell": {"a": 16.29, "b": 4.175, "c": 7.9, "beta": 110.69}, "sites": [["Ba", "4i", 0.124, 0, 0.5448], ["Sr", "2a", 0, 0, 0], ["Al", "4i", 0.3281, 0, 0.0263], ["As", "4i", 0.2123, 0, 0.1781], ["As", "4i", 0.4707, 0, 0.2592]], "relaxed_in": "r²SCAN+rVV10", "starting_structure": "a calculated one from the Alexandria database"}, "values": {"refractive_index_at_long_wavelengths": 3.02, "electronic_permittivity": 9.1, "refractive_index_at_589_nm": 3.67, "refractive_index_at_589_nm_by_polarisation": {"along b": 3.34, "at 22° from a": 3.54, "at 42° from c": 4.08}, "birefringence_at_long_wavelengths": 0.163, "birefringence_at_589_nm": 0.734, "abbe_number": null, "onset_of_direct_absorption_at_1_per_μm_eV": 1.2, "onset_above_band_gap_eV": 0.44, "onset_of_direct_absorption_at_10_per_μm_eV": 2.22, "direct_absorption_at_589_nm_per_μm": 6.4, "efficiency_of_an_ideal_solar_cell_0.5_μm_thick_by_direct_absorption_percent": 17.3}, "ground_state": {"method": "r²SCAN+rVV10", "program": "dft", "energy_above_hull_meV_per_atom": 25, "magnetic_order": "none"}, "notes_on_the_results": {"notes": ["Every transition is moved up by 0.26 eV, which makes the least direct gap 0.85 eV, as in HSE06. The band gap in HSE06 is 0.76 eV, and without phonons nothing is absorbed between the two.", "The transition across r²SCAN+rVV10's least direct gap, at the zone-boundary point k = (1, 0, 0), is weak: its Kane energy 2|p|²/m is 0.22 eV, as a mean over polarisations. The first transition at that point whose mean Kane energy is 1 eV or more lies 1.94 eV higher.", "Direct absorption that is under 1 per μm, but can still matter in a thick piece, begins at the least direct gap of 0.85 eV.", "Some polarisation reaches 1 per μm at 0.90 eV, and at 1.94 eV all of them do, a spread of 1.04 eV. The first polarisation lies along c and the last at 19° from a, 49° apart. In between, the strongest absorption falls back to 1.8 per μm, at 1.54 eV.", "Up to 8 eV, the mean ε₂, smoothed, has a peak of 14 at 4.3 eV.", "Light of 589 nm lies above the direct gap, so the index there is the real part of a complex one, which we haven't tested and which can change fast with the wavelength. The mean index rises by 0.2363 from 656 to 486 nm, for an Abbe number of 11.3, which doesn't count, since the crystal absorbs at or near those wavelengths.", "Sunlight (AM1.5G) offers 57.0 mA/cm² above the band gap of 0.76 eV, of which a film 500 nm thick on a mirror, with no reflection at its front, absorbs 39.9 by direct transitions. With only the radiative loss of a perfect absorber with that gap, a film's efficiency would be 17.3%.", "The onsets share the error of HSE06's gap. In our tests on 27 semiconductors to which it gave under 1 eV, HSE06 missed the measured gap by 0.2 eV on average.", "The remaining notes are on the crystal's structure and ground state.", "At its size, the gap in r²SCAN+rVV10 is typically 20 to 40% too narrow, by our tests, and can be under half the real one."]}, "run_times": {"this_property": ["HSE06 single point with band energies (9 atoms, 80 k-points, bands at 3 k-points): 29 s on 16 vCPUs (AMD EPYC).", "r²SCAN+rVV10 single point with independent-particle optics, 2 runs (9 atoms, 144 k-points): 44 s (1 k-point for the optics, 30 empty bands) and 16 min (61 empty bands) on 4 vCPUs (AMD EPYC).", "Together these used 73 vCPU-minutes."]}}